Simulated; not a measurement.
{"material": "amorphous SiO₂/largely crystalline HfO₂ with an oxide layer of 75% Ta and 25% Y", "family": "dipole layers between amorphous silica and largely crystalline hafnia", "design": {"dopant": "Ta", "codopant": "Y", "share": 25}, "added_cations_1e14_per_cm2": {"Ta": 5.44, "Y": 1.81}, "method": "Learned potentials made this structure. NEP89 quenched the two films, and PET-MAD relaxed them, and then, with every mass set to 25 u, melted the middle of the stack at 5000 K, held it at 3200 K for 4.5 ps, cooled it to 1400 K in 9 ps and then to 100 K, and relaxed it. r²SCAN at 500 eV (PAW, Γ point, dipole correction) then relaxed it for up to 12 steps, towards 0.12 eV/Å. Atoms tagged 0 stayed where the potentials put them, and those tagged 2 moved as one body. The undoped stacks' and crystalline oxides' values were calculated beforehand in the DFT code, with the same PAW files. A threshold shift is the vacuum step of a blank, which is the same stack with a layer of HfO₂, less this stack's.", "check_against_measurements": "This method missed its check: for six elements, differences between mean shifts were 0.32 V off, where 0.25 was allowed and predicting no change gives 0.44. That supports a large change's direction, and not its size. The other quantities are unchecked. Measured with Y alone, in other stacks: −0.14 V for 0.1 nm of its oxide, and −0.22 V for 0.7 nm (Zheng et al., IEEE Transactions on Electron Devices, 2022).", "limits": "There is no silicon channel, gate metal or fixed charge, and the layer was put at the interface by hand. The potentials have no explicit long-range electrostatics. PET-MAD's energies favour large dipoles more than r²SCAN's do, so it probably exaggerates differences between layers. The slab's free faces can set its gap. The melt's height is fixed by an assumed volume for each oxide, which the added thickness mostly repeats.", "note": "This is one small glass. Its step scatters from glass to glass by 0.6 to 1.2 V, depending on the layer, so only the mean of many is a prediction. A state's shares are as the DFT code divides it among the atoms, and another division would give other shares.", "zero_of_the_shifts": "The blank only adds HfO₂ to HfO₂, which should shift nothing, yet its vacuum step lies 0.26 ± 0.05 V from that of the stack with no layer, for an unknown cause. So the zero of these shifts is unsure by about that much, and those from the blank were mostly more negative than the measured ones. This layer's mean shift is negative from the blank and positive from the stack with no layer, so the calculation doesn't show which way it moves a threshold.", "threshold_shift_of_all_cells_V": {"mean": -0.207, "standard_error": 0.069, "cells": 126, "mean_from_the_stack_with_no_layer": 0.056}, "r2SCAN": {"vacuum_step_hafnia_less_silica_eV": -0.992, "slab_gap_eV": 4.143, "highest_filled_state_shares": {"O": 0.93, "Si": 0.07, "Hf": 0.0, "Y": 0.0, "Ta": 0.0}, "lowest_empty_state_shares": {"O": 0.38, "Si": 0.01, "Hf": 0.11, "Y": 0.01, "Ta": 0.49}, "threshold_shift_V": -0.274, "largest_force_left_eV_per_angstrom": 0.465, "dopants": {"Ta": {"effective_coordination_number": 4.78, "oxygen_bond_angstrom": 1.923, "share_of_its_oxygens_on_Si": 0.26, "share_of_its_oxygens_on_Hf": 0.52}, "Y": {"effective_coordination_number": 4.76, "oxygen_bond_angstrom": 2.196, "share_of_its_oxygens_on_Si": 0.2, "share_of_its_oxygens_on_Hf": 0.4}}, "Si_O_Si_bridges": 43, "oxygens_on_one_Si": 9, "O_O_bonds": 0}, "structure_from_the_learned_potentials": {"cell_angstrom": [10.5, 10.5, 30.0], "elements": "O O Si O O O O O O Si Si O Si Si Si O O O Si O O O Si O O O Si Si O O Si O O O Si O Si O O Si O O O O O Si O Si O Si Si O O Si Si Si O O O O O Si O O O O Si Si O O O O Hf O O Hf Hf O O Hf O O O Hf O O O O O O O O O Hf O O O Hf Hf O O Hf O Hf O O Hf O Hf O Hf O O O Hf O Hf Hf O O O O O Hf Hf O Hf Hf Hf Hf O O O O O O Hf O O O O Hf O O O Y O O Ta O Y Ta O O Ta O O O Ta O O O O O Ta O O O O Ta", "tags": "01111011100000101111101111100001011011100010001001100011011011101101010121122121111122211211222211222111122221212111122222112112111111221122222211111111111111111111111111", "positions_angstrom": [[4.499, 5.243, 8.252], [1.897, 2.431, 9.941], [5.791, 4.5, 12.08], [0.5, 9.084, 11.454], [0.854, 6.096, 15.342], [5.368, 9.921, 8.082], [7.005, 5.419, 12.615], [9.406, 0.298, 10.263], [8.917, 7.141, 15.06], [0.792, 3.009, 8.902], [7.914, 2.068, 6.628], [8.447, 5.785, 8.761], [2.76, 0.124, 5.888], [0.438, 2.083, 6.118], [9.289, 6.543, 9.892], [2.792, 8.955, 5.474], [1.807, 5.418, 12.997], [9.253, 8.146, 9.69], [0.746, 4.973, 14.146], [8.311, 9.046, 11.919], [10.009, 5.849, 11.03], [0.823, 3.657, 5.733], [4.302, 8.459, 11.01], [6.063, 1.192, 10.105], [5.65, 8.764, 11.874], [8.112, 2.3, 11.389], [1.801, 1.923, 11.503], [3.788, 9.513, 8.275], [1.086, 4.467, 8.184], [6.609, 2.054, 5.623], [2.963, 7.455, 6.305], [4.655, 7.104, 10.192], [4.731, 3.863, 5.998], [5.879, 2.882, 12.38], [4.426, 5.555, 9.827], [4.02, 1.155, 5.469], [2.933, 4.626, 12.166], [0.219, 5.028, 19.127], [3.036, 8.361, 11.998], [8.201, 5.135, 7.304], [9.337, 1.757, 5.875], [6.716, 5.608, 6.735], [0.214, 1.943, 11.891], [8.079, 3.522, 7.332], [2.84, 0.066, 7.507], [6.01, 0.874, 8.498], [5.654, 4.698, 10.486], [5.057, 2.26, 6.156], [9.622, 5.495, 6.534], [9.522, 1.844, 10.794], [6.646, 1.672, 11.554], [3.342, 8.028, 7.782], [1.396, 0.926, 5.428], [5.08, 5.308, 6.723], [1.84, 9.454, 12.327], [8.414, 8.66, 15.256], [7.493, 1.018, 7.819], [2.345, 0.448, 11.825], [4.406, 4.914, 12.843], [1.676, 6.366, 6.322], [3.063, 5.079, 10.6], [6.917, 9.382, 12.697], [9.855, 2.925, 9.634], [4.261, 6.503, 5.924], [3.752, 9.523, 9.894], [7.115, 8.875, 14.222], [0.707, 5.04, 6.671], [9.523, 9.288, 10.871], [0.707, 1.94, 7.7], [2.667, 3.032, 12.299], [5.08, 1.998, 7.768], [3.868, 6.927, 16.016], [9.019, 4.651, 23.033], [5.432, 10.195, 20.913], [6.12, 6.922, 18.351], [3.767, 2.064, 24.139], [7.267, 2.065, 24.141], [3.775, 10.375, 18.916], [5.516, 6.013, 24.514], [1.97, 9.082, 18.759], [9.343, 6.931, 17.971], [5.665, 7.417, 20.719], [9.169, 10.135, 20.868], [9.131, 8.776, 18.994], [0.263, 8.787, 22.757], [9.02, 3.209, 24.563], [3.767, 8.787, 22.754], [5.326, 1.834, 17.271], [5.261, 9.338, 17.191], [3.771, 6.065, 22.555], [2.507, 9.667, 16.838], [0.542, 2.49, 18.639], [7.262, 8.786, 22.756], [9.012, 9.899, 23.041], [7.265, 6.067, 22.555], [9.013, 0.765, 24.513], [2.048, 5.279, 20.89], [10.406, 6.351, 20.59], [5.515, 9.903, 23.044], [7.272, 3.536, 22.747], [2.016, 3.206, 24.557], [0.301, 1.027, 20.358], [8.266, 1.63, 18.139], [5.326, 3.412, 18.605], [8.889, 4.875, 20.865], [0.268, 6.067, 22.554], [5.52, 4.653, 23.032], [5.516, 0.768, 24.52], [0.264, 7.31, 24.144], [7.283, 9.672, 19.228], [3.766, 7.311, 24.143], [3.472, 7.855, 19.415], [9.011, 8.455, 24.568], [5.515, 4.843, 20.924], [9.057, 3.471, 18.87], [0.555, 8.033, 19.878], [7.122, 5.983, 20.3], [0.266, 2.064, 24.137], [2.015, 6.011, 24.51], [3.77, 3.535, 22.745], [2.015, 0.764, 24.51], [0.263, 0.816, 22.554], [8.623, 7.398, 20.442], [7.394, 0.838, 20.391], [7.262, 7.311, 24.145], [9.433, 9.884, 15.005], [2.068, 3.848, 19.384], [2.015, 9.898, 23.038], [5.363, 8.877, 19.203], [3.981, 6.238, 20.494], [9.706, 4.214, 16.96], [1.897, 2.319, 20.823], [2.008, 10.235, 20.751], [9.052, 2.179, 20.492], [3.773, 0.816, 22.556], [2.015, 8.454, 24.566], [3.746, 1.121, 20.483], [10.266, 1.57, 16.129], [7.263, 0.817, 22.557], [0.268, 3.536, 22.743], [5.512, 8.458, 24.572], [2.019, 4.65, 23.032], [9.016, 6.013, 24.512], [5.518, 3.211, 24.558], [0.116, 10.212, 18.651], [5.76, 2.542, 15.179], [1.8, 4.462, 17.357], [7.226, 4.378, 18.868], [7.972, 5.526, 14.255], [9.71, 4.956, 13.696], [2.102, 8.035, 15.452], [4.143, 0.308, 16.745], [7.436, 1.268, 15.408], [5.284, 4.35, 16.683], [8.715, 0.621, 16.459], [1.207, 3.566, 14.79], [5.816, 2.075, 20.107], [7.461, 3.97, 14.96], [1.126, 2.802, 16.538], [1.608, 9.326, 13.874], [6.538, 6.436, 15.305], [3.894, 4.977, 18.942], [6.651, 0.483, 12.626], [4.551, 0.669, 15.012], [5.384, 6.234, 16.701], [1.383, 7.43, 17.517], [2.616, 1.794, 16.634], [3.559, 2.536, 19.054], [8.228, 9.145, 16.902], [0.215, 5.891, 17.239]]}, "structure_after_r2SCAN": {"cell_angstrom": [10.5, 10.5, 30.0], "elements": "O O Si O O O O O O Si Si O Si Si Si O O O Si O O O Si O O O Si Si O O Si O O O Si O Si O O Si O O O O O Si O Si O Si Si O O Si Si Si O O O O O Si O O O O Si Si O O O O Hf O O Hf Hf O O Hf O O O Hf O O O O O O O O O Hf O O O Hf Hf O O Hf O Hf O O Hf O Hf O Hf O O O Hf O Hf Hf O O O O O Hf Hf O Hf Hf Hf Hf O O O O O O Hf O O O O Hf O O O Y O O Ta O Y Ta O O Ta O O O Ta O O O O O Ta O O O O Ta", "tags": "01111011100000101111101111100001011011100010001001100011011011101101010121122121111122211211222211222111122221212111122222112112111111221122222211111111111111111111111111", "positions_angstrom": [[4.499, 5.243, 8.252], [1.876, 2.432, 9.949], [5.671, 4.479, 12.142], [0.446, 9.13, 11.211], [0.496, 6.166, 15.128], [5.368, 9.921, 8.082], [6.828, 5.357, 12.821], [9.239, 0.337, 10.214], [8.669, 7.108, 15.442], [0.792, 3.009, 8.902], [7.914, 2.068, 6.628], [8.447, 5.785, 8.761], [2.76, 0.124, 5.888], [0.438, 2.083, 6.118], [9.299, 6.597, 9.835], [2.792, 8.955, 5.474], [1.591, 5.402, 12.871], [9.134, 8.184, 9.593], [0.423, 5.047, 13.953], [8.264, 9.003, 11.859], [10.172, 5.957, 10.894], [0.823, 3.657, 5.733], [4.192, 8.448, 10.994], [6.031, 1.178, 10.093], [5.566, 8.734, 11.805], [8.035, 2.347, 11.383], [1.723, 1.907, 11.497], [3.788, 9.513, 8.275], [1.086, 4.467, 8.184], [6.609, 2.054, 5.623], [2.963, 7.455, 6.305], [4.497, 7.094, 10.174], [4.731, 3.863, 5.998], [5.717, 2.829, 12.32], [4.365, 5.534, 9.832], [4.02, 1.155, 5.469], [2.786, 4.602, 12.142], [-0.739, 5.107, 18.801], [2.922, 8.374, 11.982], [8.201, 5.135, 7.304], [9.337, 1.757, 5.875], [6.716, 5.608, 6.735], [0.132, 1.9, 11.852], [8.079, 3.522, 7.332], [2.84, 0.066, 7.507], [6.01, 0.874, 8.498], [5.608, 4.759, 10.551], [5.057, 2.26, 6.156], [9.622, 5.495, 6.534], [9.433, 1.869, 10.762], [6.587, 1.664, 11.548], [3.342, 8.028, 7.782], [1.396, 0.926, 5.428], [5.08, 5.308, 6.723], [1.705, 9.467, 12.202], [8.058, 8.634, 15.337], [7.493, 1.018, 7.819], [2.295, 0.441, 11.775], [4.243, 4.852, 12.872], [1.676, 6.366, 6.322], [3.004, 5.006, 10.574], [6.851, 9.317, 12.606], [9.836, 2.938, 9.613], [4.261, 6.503, 5.924], [3.698, 9.538, 9.884], [6.97, 8.681, 14.095], [0.707, 5.04, 6.671], [9.42, 9.318, 10.767], [0.707, 1.94, 7.7], [2.543, 3.009, 12.344], [5.08, 1.998, 7.768], [3.477, 7.095, 15.65], [8.033, 4.848, 22.775], [4.468, 10.397, 20.685], [5.322, 7.074, 18.197], [2.781, 2.262, 23.88], [6.281, 2.263, 23.882], [2.873, 10.552, 18.695], [4.53, 6.211, 24.255], [1.045, 9.276, 18.562], [8.566, 7.057, 18.076], [4.687, 7.596, 20.505], [8.215, 10.364, 20.634], [8.204, 8.967, 18.88], [-0.723, 8.985, 22.499], [8.034, 3.406, 24.304], [2.781, 8.984, 22.496], [4.438, 1.946, 17.08], [4.417, 9.447, 17.016], [2.785, 6.263, 22.296], [1.682, 9.756, 16.656], [-0.409, 2.644, 18.305], [6.275, 8.983, 22.497], [8.026, 10.097, 22.782], [6.279, 6.264, 22.296], [8.026, 0.963, 24.254], [1.063, 5.474, 20.596], [9.443, 6.511, 20.239], [4.529, 10.101, 22.785], [6.286, 3.734, 22.488], [1.03, 3.404, 24.298], [-0.672, 1.251, 20.091], [7.442, 1.897, 17.752], [4.373, 3.583, 18.37], [7.934, 5.064, 20.589], [-0.719, 6.265, 22.295], [4.534, 4.851, 22.773], [4.53, 0.966, 24.261], [-0.722, 7.508, 23.885], [6.338, 9.91, 19.012], [2.78, 7.509, 23.885], [2.54, 8.045, 19.184], [8.025, 8.652, 24.309], [4.552, 5.024, 20.649], [8.114, 3.681, 18.541], [-0.349, 8.27, 19.727], [6.186, 6.187, 20.071], [-0.721, 2.261, 23.878], [1.029, 6.209, 24.251], [2.783, 3.733, 22.486], [1.029, 0.962, 24.252], [-0.723, 1.014, 22.295], [7.661, 7.621, 20.338], [6.412, 1.038, 20.197], [6.276, 7.508, 23.886], [9.079, 9.857, 15.142], [1.101, 4.032, 19.104], [1.029, 10.096, 22.78], [4.442, 9.049, 19.022], [3.01, 6.406, 20.23], [8.63, 4.634, 16.466], [0.893, 2.541, 20.553], [1.05, 10.465, 20.474], [8.059, 2.391, 20.156], [2.787, 1.014, 22.297], [1.029, 8.652, 24.307], [2.784, 1.313, 20.234], [9.337, 1.891, 15.683], [6.277, 1.014, 22.298], [-0.719, 3.734, 22.484], [4.526, 8.655, 24.314], [1.033, 4.848, 22.773], [8.03, 6.211, 24.253], [4.532, 3.408, 24.3], [-0.85, 10.427, 18.383], [5.039, 2.478, 14.989], [0.811, 4.579, 17.071], [6.281, 4.553, 18.594], [7.68, 5.212, 14.56], [9.349, 5.006, 13.598], [1.582, 8.08, 15.289], [3.305, 0.396, 16.549], [6.617, 1.0, 15.284], [4.493, 4.437, 16.433], [8.03, 0.707, 16.309], [0.771, 3.586, 14.563], [4.864, 2.266, 19.869], [6.878, 3.629, 14.798], [0.338, 2.865, 16.26], [1.236, 9.353, 13.695], [6.274, 6.334, 15.377], [2.938, 5.162, 18.654], [6.629, 0.426, 12.564], [3.747, 0.726, 14.811], [4.83, 6.288, 16.509], [0.544, 7.583, 17.319], [1.75, 1.808, 16.494], [2.608, 2.718, 18.818], [7.52, 9.196, 16.822], [-0.657, 6.156, 16.92]]}, "run_times": ["melt and quench of 2 cells with the learned potential PET-MAD, 64 runs (170 atoms): 2,291 to 6,774 s each on 4 vCPUs (AMD EPYC, Intel Xeon).", "r²SCAN relaxation, 128 runs (170 atoms): 118 to 1,296 s each on 16 vCPUs (AMD EPYC, Intel Xeon).", "HSE06 single point, 4 runs (170 atoms): 442 to 1,157 s each on 16 vCPUs (AMD EPYC)."]}